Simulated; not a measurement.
{"formula": "Rb2NaBr3", "space_group": "C2/c", "property": "orbital make-up of the electronic states", "method": {"name": "r²SCAN+rVV10, with Löwdin's projections of the states", "program": "our DFT code", "known_error": "In our tests on 61 crystals, our DFT code and VASP agreed within 0.05 eV on a centre and 1 point on a share nine times in ten, but another choice of orbitals often changes a share by 10 to 60% of itself, and typically moves a centre by 0.1 eV, or by 0.3 for an early metal's d and 0.7 for a metal's p."}, "notes": ["Our DFT code projects the states on free atoms' orbitals, made orthogonal by Löwdin's method, and our own script averages over energy, so counts and shares are approximate.", "A shell's centre is the mean energy of the middle 80% of its filled states, over all its element's atoms, and its marks are the means around their 10% and 90% points. Its count includes its share of the bonds, so a formally empty shell has one too.", "Energies are from the valence-band top, and states are counted down to −17 eV. A shell may have gaps between its marks, so its centre is a mean and needn't be a level. Weight in a distant band can pull a mark far out, and the centre too.", "The shares of the highest filled and the lowest empty state are means over any states that are degenerate with them. Those within 0.3 eV can differ, since a flatter band nearby can outweigh that state.", "These states are calculated without spin–orbit coupling, which would split Br 4p and Rb 4p.", "The remaining notes are on the crystal's structure and ground state.", "The gap of a halide in r²SCAN+rVV10 is typically 25 to 35% too narrow, by our tests."], "caution": "Some of these results are doubtful; see the notes after them.", "values": {"filled_shells": {"Rb 4p": {"electrons_per_atom": 6.0, "centre_eV": -8.84, "lower_mark_eV": -8.9, "upper_mark_eV": -8.8}, "Br 4p": {"electrons_per_atom": 5.8, "centre_eV": -0.61, "lower_mark_eV": -1.2, "upper_mark_eV": -0.2}}, "shares_within_0.3_eV_of_the_valence_band_top_percent": {"Br 4p": 98, "the rest": 2}, "shares_within_0.3_eV_of_the_conduction_band_bottom_percent": {"Br 4p": 2, "the rest": 98}, "shares_of_the_highest_filled_state_percent": {"Br 4p": 99, "the rest": 1}, "shares_of_the_lowest_empty_state_percent": {"the rest": 100}}, "structure": {"cell": {"a": 14.74, "b": 6.669, "c": 9.065, "beta": 107.91}, "sites": [["Rb", "8f", 0.1725, 0.0002, 0.0863], ["Na", "4e", 0, 0.5216, 0.25], ["Br", "4e", 0, 0.9824, 0.25], ["Br", "8f", 0.1435, 0.4998, 0.5717]], "relaxed_in": "r²SCAN+rVV10", "starting_structure": "a calculated one from the Alexandria database"}, "ground_state": {"method": "r²SCAN+rVV10", "program": "our DFT code", "energy_above_hull_meV_per_atom": 39, "magnetic_order": "none"}, "notes_on_the_results": {"notes": ["The highest energy at which Rb 4p holds most of the states is −8.65 eV, and the next band begins 7.10 eV above that.", "The rest of the states lies in shells that aren't named, such as most elements' outer s, or in no orbital, as between the atoms. At the conduction-band bottom it is so large that the named shells are a poor description. Most metals' empty p shells aren't projected on, so their neighbours' counts and shares take in part of that weight."]}, "run_times": {"this_property": ["Our DFT code, r²SCAN+rVV10 single point with density of states (12 atoms, 48 k-points, 567-point k-mesh for the density of states): 44 s on 16 vCPUs (Intel Xeon)."]}}